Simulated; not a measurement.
{"formula": "Sr4As2O", "space_group": "I4/mmm", "property": "doping limits", "method": {"name": "r²SCAN+rVV10 supercells of the charged native defects, at one k-point, corrected for their size, and set against HSE06's band edges", "program": "VASP 6.6.1, with our DFT code for the band edges and the permittivity, and pydefect 0.10.1 for the correction", "known_error": "Where two crystals' limits differed by 0.75 eV or more, the one with the lower value had reached the higher measured carrier density in 26 of 26 p-type pairs, mostly against three oxides, and 36 of 47 n-type ones, and in wide gaps the limits can be too hopeful by 0.7 eV or more."}, "notes": ["The limits are from vacancies of Sr, As and O; interstitial Sr, As and O; the antisites O on As, O on Sr, As on Sr, Sr on O, Sr on As and As on O. Net charges are in brackets, with any spin. With its electrons paired, each is taken at its usual charges, or, if it has none, at growing charges of both signs, up to one that is too great for it, and beyond 4 only as far as its ions' full charges lead. Unpaired electrons are tried where one of those states has a level for them. A listed state needn't be the defect's stable one anywhere in the gap, and at a high charge may include carriers that the host traps beside it. The supercell has 56 atoms, and its images lie 9.7 Å apart. There, at one mean-value k-point, away from Γ, VASP relaxed 118 defect structures with PBEsol, and then, with r²SCAN+rVV10, each defect's best at each charge that it held. A relaxation stops, often at its first step in the second functional, once it is predicted to gain under 4 meV more in the first or 8 meV in the second, and that gain is counted. One that runs out of steps may have up to 50 meV left. The size correction (after Kumagai and Oba) uses a static permittivity of 25 to 44 by axis.", "A limit is the Fermi level at which the first of these native defects costs nothing, and says nothing of whether a dopant dissolves or is shallow.", "The remaining notes are on the crystal's structure and ground state.", "The gap in r²SCAN+rVV10 is typically 20 to 30% too narrow, by our tests."], "structure": {"cell": {"a": 4.827, "c": 16.284}, "sites": [["Sr", "4c", 0, 0.5, 0], ["Sr", "4e", 0, 0, 0.1731], ["As", "4e", 0, 0, 0.364], ["O", "2a", 0, 0, 0]], "relaxed_in": "r²SCAN+rVV10", "starting_structure": "a calculated one from the Materials Project"}, "values": {"host_band_gap_eV": 1.83, "p_type_limit_above_valence_band_eV": -0.25, "n_type_limit_below_conduction_band_eV": -0.52, "growth_for_these_limits": "the best for each doping"}, "ground_state": {"method": "r²SCAN+rVV10", "program": "our DFT code", "energy_above_hull_meV_per_atom": 0, "magnetic_order": "none"}, "notes_on_the_results": {"notes": ["Aligned by the mean electrostatic potential, HSE06's valence-band top lies 0.24 eV below r²SCAN+rVV10's, and its conduction-band bottom 0.10 eV above r²SCAN+rVV10's, whose gap is 1.49 eV with the supercell's settings. The chemical potentials are bounded by the crystal's competing phases, calculated in our DFT code with r²SCAN+rVV10 at 0 K, and by O₂ at 1000 K and 1 bar, with free energies from CODATA and the NIST-JANAF tables. Any lower form of its own formula is ignored.", "p-type limit: −0.25 eV, counted from the valence-band top into the gap, and so inside the band. Only with the Fermi level there would interstitial As (3+) and interstitial Sr (2+) cost nothing. By HSE06's edges that is too near the edge to tell whether p-type doping is hindered. This is in the growth that favours p-type doping most, with chemical potentials, counted from the elements at 0 K, of −1.82 eV for Sr, −0.82 eV for As and −4.27 eV for O, in equilibrium with solid SrO from the Materials Project.", "In that growth, with the Fermi level at the valence-band top, the formation energies, in the order in which the donors would pin it, are 0.76 eV for interstitial As (3+), 0.51 eV for interstitial Sr (2+), 0.90 eV for the As vacancy (3+), 0.95 eV for the As vacancy (2+, spin 1/2), 1.10 eV for the O vacancy (2+), 2.74 eV for Sr on As (5+), 1.10 eV for interstitial As (2+, spin 1/2), 2.24 eV for Sr on O (4+), 2.31 eV for Sr on As (4+, spin 1/2), 1.93 eV for Sr on O (3+, spin 1/2), 2.74 eV for Sr on As (3+), 1.14 eV for the O vacancy (+, spin 1/2), 1.39 eV for interstitial As (+), 1.42 eV for O on As (+), 3.19 eV for Sr on O (2+), 1.86 eV for the As vacancy (+), 1.89 eV for As on Sr (+), 4.30 eV for Sr on As (2+, spin 1/2), 2.42 eV for interstitial Sr (+, spin 1/2) and 6.01 eV for Sr on As (+, spin 1). Where a defect costs more at a greater charge, by these energies it never takes that charge with the Fermi level in the gap. Interstitial As (3+) has 3 As at 2.60 to 2.72 Å and 3 Sr at 3.05 to 3.14 Å.", "n-type limit: −0.52 eV, counted from the conduction-band bottom into the gap, and so inside the band. Only with the Fermi level there would the Sr vacancy (2−) cost nothing. This is in the growth that favours n-type doping most, with chemical potentials, counted from the elements at 0 K, of 0.00 eV for Sr, −3.54 eV for As and −6.09 eV for O, in equilibrium with elemental Sr and solid SrO from the Materials Project.", "In that growth, with the Fermi level at the conduction-band bottom, the formation energies, in the order in which the acceptors would pin it, are 1.04 eV for the Sr vacancy (2−), 1.56 eV for interstitial O (2−), 5.69 eV for As on Sr (5−), 3.66 eV for O on Sr (3−, spin 1/2), 5.29 eV for O on Sr (4−), 5.37 eV for As on Sr (4−, spin 1/2), 4.30 eV for interstitial As (3−, spin 1), 4.42 eV for As on Sr (3−), 3.56 eV for interstitial As (2−, spin 1/2), 1.79 eV for the As vacancy (−), 4.30 eV for O on Sr (2−), 5.22 eV for As on Sr (2−, spin 1/2), 2.71 eV for the Sr vacancy (−, spin 1/2), 3.00 eV for interstitial As (−), 4.11 eV for Sr on As (−), 4.30 eV for As on O (−), 10.75 eV for Sr on O (2−) and 6.06 eV for As on Sr (−). Where a defect costs more at a greater charge, by these energies it never takes that charge with the Fermi level in the gap. For a lower form of O on Sr (4−) there is only a rough estimate from PBEsol, by which it would pin the Fermi level later. Around the Sr vacancy (2−), its 2 nearest O (at first 2.41 Å away) move about 0.05 Å outwards.", "O on Sr (2+), O on Sr (+), As on Sr (3+) and As on Sr (2+) are left out, since each doesn't hold that charge here, and takes electrons from the valence band or from distant atoms. The As vacancy (3−), the As vacancy (2−), Sr on O (4−), Sr on O (−), Sr on O (3−), Sr on As (3−) and Sr on As (2−) are left out, since each doesn't hold that charge here, and gives electrons to the conduction band or to distant atoms. Whether a defect holds a charge was tested only in PBEsol or r²SCAN, so a state that is left out might be held with the Fermi level between r²SCAN's band edge and HSE06's. Both limits lie beyond r²SCAN's own band edges, so such a state could pin the Fermi level sooner. A hole or an electron in a wide orbital that is made of a band's own states is taken to move with that band's edge from r²SCAN to HSE06. The formation energies above include that change, which is 0.20 eV for the As vacancy (−), 0.24 eV for the Sr vacancy (−, spin 1/2), 0.20 eV for interstitial As (3−, spin 1) and 0.10 eV for interstitial As (2−, spin 1/2)."]}, "run_times": {"this_property": ["Our DFT code, r²SCAN single point, 2 runs (7 atoms): 6 s (75 k-points) and 7 s (243 k-points) on 4 vCPUs (AMD EPYC).", "Our DFT code, r²SCAN single point with band energies, 2 runs (7 atoms, 75 k-points): 6 s (bands at 6 k-points) and 13 s (bands at 39 k-points) on 4 vCPUs (AMD EPYC).", "Our DFT code, HSE06 single point with band energies (7 atoms, 75 k-points, bands at 1 k-point): 24 s on 16 vCPUs (AMD EPYC).", "Our DFT code, r²SCAN single point with band energies (7 atoms, 147 k-points, bands at 4 k-points): 8 s on 4 vCPUs (AMD EPYC).", "Our DFT code, r²SCAN DFPT Γ-point phonons, permittivity and Born charges with their ground state (7 atoms, 72 k-points, further k-points of its own for the field's response): 18 s on 16 vCPUs (AMD EPYC).", "Our DFT code, r²SCAN DFPT Γ-point phonons with their ground state (7 atoms, 392 k-points): 32 s on 16 vCPUs (AMD EPYC).", "pydefect, finite-size charge corrections, 160 runs: 2 to 4 s each on 4 vCPUs, summing to 6.7 min.", "Its runs, timed or not, include those on the perfect crystal, and any on an element, but not those behind its hull of competing phases."]}}